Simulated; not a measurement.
{"formula": "Zr3TiN4", "space_group": "Pm-3m", "property": "a calculation that gave no result", "of": {"calculation": "the phonons' Boltzmann equation", "settings": {"functional": "r2SCAN", "temperature": 300, "grain": 100}}, "method": {"name": "the phonons' Boltzmann equation, for the crystal as relaxed in r²SCAN", "program": "dft"}, "notes": ["Those differ slightly, which adds to the error of any difference between the runs, and can by itself fail a check."], "caution": "The crystal's structure or ground state is in some doubt; see the notes after the results.", "structure": {"cell": {"a": 4.517}, "sites": [["Zr", "3c", 0, 0.5, 0.5], ["Ti", "1a", 0, 0, 0], ["N", "1b", 0.5, 0.5, 0.5], ["N", "3d", 0.5, 0, 0]], "relaxed_in": "r²SCAN", "starting_structure": "an ordered model of a disordered alloy, made by putting other elements into a structure from the Materials Project or the Crystallography Open Database and relaxing it with the learned potential PET-OMat"}, "ground_state": {"method": "r²SCAN", "program": "dft", "energy_above_hull_meV_per_atom": 63, "magnetic_order": "antiferromagnetic", "kind_of_order_is_decided_in_this_method": false}, "notes_on_the_results": {"notes": ["The conductivity isn't settled, since in 2 of the first 2 pairs of displaced supercells the electrons settled with other magnetic moments than the crystal's at rest. The supercells have other k-points and another smearing than the ground state, which can change a metal's moments too.", "The remaining notes are on the crystal's structure and ground state.", "The magnetic order is undecided, since the lowest states are too close to rank with confidence. Only some starts reach its moments, and DFT often gives such a metal moments that the real one lacks, so this one's may not be real."]}, "run_times": {"this_calculation": ["Drawing of randomly displaced supercells: 1 s on 4 vCPUs (Intel Xeon).", "r²SCAN single point, 2 runs (spin-polarised): 2.6 min (48 atoms, 48 k-points) and 3.1 min (80 atoms, 3×3×3 k-mesh) on 16 vCPUs (AMD EPYC).", "r²SCAN single point, with its SCF unconverged, 2 runs (spin-polarised): 15 min (48 atoms, 48 k-points) and 40 min (80 atoms, 3×3×3 k-mesh) on 16 vCPUs (AMD EPYC).", "r²SCAN single point, 2 runs (spin-polarised): 9.0 min (48 atoms, 48 k-points) and 35 min (80 atoms, 3×3×3 k-mesh) on 32 vCPUs (AMD EPYC).", "Together these used 39 vCPU-hours."]}}